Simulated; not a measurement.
{"formula": "C2H3InO5", "space_group": "I-42d", "property": "band gap", "method": {"name": "HSE06, without phonons or spin–orbit coupling, but for the values that name the coupling", "program": "dft"}, "notes": ["HSE06's band edges were sought on its k-mesh, at points where the ground state's bands lie at or near their edges, and where its own levels pointed to a narrower gap. So a place that symmetry doesn't fix is usually taken from those bands, and is only rough.", "Coordinates of k are in the reciprocal axes of the conventional cell."], "structure": {"cell": {"a": 12.297, "c": 6.15}, "sites": [["In", "8d", 0.1444, 0.25, 0.125], ["H", "8d", 0.8804, 0.25, 0.125], ["H", "16e", 0.0624, 0.1238, 0.6654], ["C", "16e", 0.0093, 0.6436, 0.4856], ["O", "8d", 0.8013, 0.25, 0.125], ["O", "16e", 0.0025, 0.1869, 0.9482], ["O", "16e", 0.1009, 0.6213, 0.5656]], "relaxed_in": "r²SCAN+rVV10", "starting_structure": "a measured one from the Crystallography Open Database"}, "values": {"band_gap_eV": 6.31, "gap_type": "indirect", "valence_top_at": "near k = (1, 0, 0.25)", "conduction_bottom_at": "Γ", "least_direct_gap_eV": 6.36, "least_direct_gap_at": "near k = (0.16, 0.16, 0)", "band_gap_with_spin_orbit_eV": 6.31}, "ground_state": {"method": "r²SCAN+rVV10", "program": "dft", "energy_above_hull_meV_per_atom": 96, "band_gap_eV": 5.06, "magnetic_order": "none"}, "notes_on_the_results": {"notes": ["Spin–orbit coupling doesn't change the gap in r²SCAN on this structure, and so is taken not to change HSE06's."], "on_the_method": {"known_error": "In our tests on 19 crystals other than halides to which it gave over 6 eV, HSE06 missed the measured gap, mostly an edge of absorption, by 0.65 eV on average, and was usually too narrow."}}, "run_times": {"this_property": ["HSE06 single point with band energies (44 atoms, 3×3×3 k-mesh, bands at 6 k-points): 68 s on 16 vCPUs (AMD EPYC).", "r²SCAN single point (44 atoms, 24 k-points): 17 s on 4 vCPUs (AMD EPYC).", "r²SCAN single point (44 atoms, 81 k-points): 13 s on 16 vCPUs (AMD EPYC).", "r²SCAN single point with band energies, 2 runs (44 atoms, 24 k-points): 11 s (bands at 9 k-points) and 14 s (bands at 35 k-points) on 16 vCPUs (AMD EPYC).", "r²SCAN+SOC single point with band energies (44 atoms, 24 k-points, with a search for the band edges over many further k-points): 81 s on 16 vCPUs (AMD EPYC).", "Together these used 51 vCPU-minutes.", "Of these, the runs added for a study of the band edges with spin–orbit coupling (methods run: r²SCAN, r²SCAN+SOC) used 33 vCPU-minutes.", "A calculation may also rest on runs that weren't added for it."]}}